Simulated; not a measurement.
{"material": "amorphous Zr₇₃Si₂₇", "nominal_atomic_percent": {"Si": 27.0, "Zr": 73.0}, "how_its_cells_were_made": "The learned potential PET-MAD-S 1.6 cooled 6 melts of about 100 atoms (starting temperature 2400 to 2800 K) at 27 to 31 K/ps, with its pressure corrected to DFT's, to 45% of their starting temperature, and then to 300 K in a few ps. VASP, in r²SCAN at one k-point, without spin, then relaxed each glass's atoms and volume at 0 K. So fast a quench leaves more disorder than a real glass has, and the composition may really crystallise or unmix.", "cell": "Number 5 of 6. One cell's values scatter about the glass's.", "atoms_in_the_cell": {"Si": 27, "Zr": 73}, "structure": {"method": "A learned potential's quench, relaxed in r²SCAN by VASP.", "cubic_cell_side_angstrom": 12.741, "positions_angstrom": {"Si": [[1.14, 0.13, 4.51], [7.2, 1.08, 8.38], [10.43, 1.56, 1.36], [6.48, 8.54, 3.05], [5.4, 2.09, 4.74], [0.79, 11.54, 10.13], [10.37, 6.77, 2.55], [9.36, 9.25, 0.22], [12.49, 2.68, 10.83], [9.98, 7.34, 5.93], [10.0, 12.24, 10.96], [3.25, 2.28, 7.79], [2.24, 4.14, 2.84], [1.72, 5.88, 9.03], [5.88, 5.39, 8.9], [4.83, 9.84, 6.87], [1.25, 9.75, 2.66], [11.91, 3.36, 0.38], [8.87, 4.7, 11.96], [12.68, 10.77, 5.35], [6.72, 4.76, 2.19], [9.17, 11.81, 3.92], [6.23, 5.73, 6.16], [5.54, 10.99, 10.84], [6.19, 7.77, 11.86], [11.31, 4.38, 7.1], [1.87, 7.38, 5.66]], "Zr": [[1.16, 10.38, 12.66], [4.64, 4.87, 4.17], [2.35, 7.19, 3.07], [9.13, 9.3, 2.99], [8.19, 9.83, 10.67], [3.08, 12.25, 11.85], [1.8, 2.58, 0.4], [10.07, 8.33, 8.71], [4.03, 9.94, 2.38], [0.78, 3.42, 8.26], [6.76, 9.97, 0.74], [10.68, 4.88, 4.59], [1.96, 1.39, 10.15], [7.58, 2.34, 0.7], [5.84, 3.17, 7.18], [9.97, 10.04, 5.86], [0.0, 2.34, 2.89], [9.34, 11.86, 8.38], [7.01, 0.47, 2.96], [12.4, 6.79, 7.4], [8.08, 6.95, 0.94], [3.69, 3.93, 9.95], [8.64, 5.44, 7.41], [5.64, 8.34, 9.18], [4.8, 0.74, 9.54], [7.47, 8.39, 6.81], [3.83, 6.69, 10.55], [0.72, 5.13, 11.4], [9.27, 11.91, 0.82], [7.43, 0.21, 11.03], [10.82, 6.81, 12.16], [5.02, 6.98, 1.54], [1.59, 12.66, 7.26], [4.69, 7.8, 5.05], [7.44, 3.35, 10.0], [0.75, 8.22, 10.2], [11.77, 11.74, 2.94], [3.93, 9.22, 12.15], [4.67, 12.74, 6.7], [0.0, 5.48, 1.88], [6.67, 11.13, 8.27], [0.84, 4.9, 5.09], [9.84, 1.69, 3.94], [12.61, 10.06, 7.9], [5.36, 12.63, 0.73], [4.82, 2.29, 11.98], [6.06, 4.98, 12.17], [11.04, 12.68, 6.24], [9.89, 2.13, 11.51], [12.38, 0.29, 12.41], [7.93, 6.53, 4.1], [8.04, 6.6, 10.25], [6.5, 10.57, 4.75], [10.67, 4.74, 9.73], [4.68, 2.71, 2.16], [11.8, 0.69, 9.15], [1.39, 7.58, 0.27], [2.01, 12.45, 1.97], [2.77, 8.24, 7.95], [4.09, 12.57, 3.95], [11.7, 8.92, 1.43], [12.39, 2.17, 5.81], [7.64, 0.53, 5.77], [12.24, 8.12, 4.36], [11.34, 10.03, 11.11], [3.49, 5.4, 7.07], [3.31, 10.74, 9.19], [9.46, 2.43, 7.45], [3.17, 5.08, 0.39], [7.67, 3.57, 4.55], [2.68, 2.45, 5.11], [9.64, 4.22, 1.85], [2.55, 10.13, 5.18]]}}, "density": {"method": "The volume that VASP's r²SCAN gave after the learned potential's quench.", "known_error": "Against 31 measured amorphous metals it was 3% high on average, and its root-mean-square error in a change was 9%.", "g_per_cm3": 5.96}, "resistivity": {"method": "Calculated by the Kubo–Greenwood formula, in r²SCAN without spin, by our plane-wave PAW DFT code, at 500 eV on a shifted 3×3×3 mesh. The formula's delta function is broadened to a half-width of 0.1 eV at 1/e of its height. The conductivity is averaged over the axes. The structure is VASP's relaxed one, with no thermal motion, so the temperature enters only by the Fermi function. Spin–orbit coupling, localisation beyond the cell, and a real sample's impurities, voids and surfaces are left out.", "known_error": "It narrowly missed our bar on 93 measured amorphous metals with under 40% of Mn, Fe and Co. It was about 10% low on average, and the root-mean-square error of the logarithm was 26% (32% among films), against 53% for one constant. By a split made afterwards, the 71 that are based on transition metals give 21% against 28%, with 83% of clearly different pairs in the right order, where our bar is 85%. All ten that measure over 300 µΩ cm came out at 0.4 to 0.7 of that. Only one of the 93 held nitrogen, and none was a boride or phosphide of an early transition metal.", "at_300_k_microohm_cm": 180.0, "at_other_broadenings_microohm_cm": {"0.05 eV": 192.0, "0.2 eV": 178.0, "0.4 eV": 176.0}, "notes_on_the_results": {"cautions": ["Among the checked alloys that were calculated at 100 to 200 µΩ cm, one constant did as well as this method (22%), so a small difference from another such alloy may not be real."]}}, "density_of_states": {"method": "Our sums over the same levels, in r²SCAN without spin, by our plane-wave PAW DFT code, each broadened by exp(−x²/s²) with s = 0.15 eV, and counting both spins.", "known_error": "It wasn't checked against measurements. A measured Sommerfeld coefficient is larger than the bare one, by the electrons' coupling to vibrations and spins.", "at_the_fermi_level_per_ev_and_atom": 0.84}, "run_times": ["r²SCAN ground state and Kubo–Greenwood sums in our DFT code (100 atoms): 268 s on 16 vCPUs (AMD EPYC)."]}